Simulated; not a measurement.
{"formula": "V2ReRu", "space_group": "P4/mmm", "property": "electric field gradients and quadrupole couplings", "method": {"name": "r²SCAN", "program": "dft", "known_error": "In our tests on 74 crystals, none a known magnet or with a U, 83 quadrupole couplings lay typically 10% from the measured ones, but small ones can be far off, and in four salts with nearly degenerate d orbitals Fe's Mössbauer splittings were mostly 1.6 to 3 times too large."}, "notes": ["The gradients are for atoms at rest. Vzz is the tensor's principal value of largest size. A coupling is the size of eQVzz/h, for the isotope's tabulated quadrupole moment Q (Stone, IAEA, INDC(NDS)-0833, 2021). The gradients are calculated with harder PAW data than usual, which can change the gradients at elements other than Re by about a tenth.", "Spin–orbit coupling is left out, which can move the gradients at and beside Re. In our tests it moved some heavy elements' by next to nothing, and Bi's in Bi₂Se₃ by over half.", "The gradients are those of the magnetic state, whose order, uneven filling of the orbitals or slight distortion can give a site a gradient or an asymmetry that the structure's symmetry forbids. Where it makes a site's atoms differ, the largest is given. An NQR line leaves out the hyperfine field of that order, which would split it."], "caution": "Some of these results are doubtful; see the notes after them.", "values": {"sites": {"V": {"Vzz_1e21_V_per_m2": 0.07, "asymmetry": 0.0, "isotope": "51V", "quadrupole_coupling_size_MHz": 0.084, "highest_NQR_line_MHz": 0.018}, "Re": {"Vzz_1e21_V_per_m2": 5.57, "asymmetry": 0.0, "Vzz_axis": "along c", "isotope": "187Re", "quadrupole_coupling_size_MHz": 261, "highest_NQR_line_MHz": 78.3}, "Ru": {"Vzz_1e21_V_per_m2": -1.74, "asymmetry": 0.0, "isotope": "101Ru", "quadrupole_coupling_size_MHz": 19.4, "highest_NQR_line_MHz": 5.82}}}, "structure": {"cell": {"a": 3.005, "c": 6.025}, "sites": [["V", "2g", 0, 0, 0.247], ["Re", "1c", 0.5, 0.5, 0], ["Ru", "1d", 0.5, 0.5, 0.5]], "relaxed_in": "r²SCAN", "starting_structure": "a calculated one from the Open Quantum Materials Database"}, "ground_state": {"method": "r²SCAN", "program": "dft", "energy_above_hull_meV_per_atom": 5, "magnetic_order": "ferromagnetic", "kind_of_order_is_decided_in_this_method": false}, "notes_on_the_results": {"notes": ["By Löwdin's projections, Re's d orbitals hold 6.07 electrons, and dxy + dx²−y² − (dxz + dyz)/2 − dz² is −0.02, with z along the axis of Vzz. These counts move charge from anions to cations, so they compare only between sites with like neighbours, and to about 0.03 electron. A positive imbalance makes Vzz more positive, but uneven p orbitals, which aren't counted, often outweigh it.", "At V and Ru, a coarser mesh of k-points may change the gradient by up to a quarter, or by 0.04 × 10²¹ V/m² where it is small.", "The remaining notes are on the crystal's structure and ground state.", "The magnetic order is undecided, since the lowest states are too close to rank with confidence. DFT often gives a metal weak moments that the real one lacks, so this one's may not be real."]}, "run_times": {"this_property": ["r²SCAN single point with electric field gradients, 2 runs (4 atoms, spin-polarised, 800 eV cutoff): 74 s (7,056 k-points) and 99 s (17,576 k-points) on 16 vCPUs.", "r²SCAN single point (4 atoms, 3,872 k-points, spin-polarised): 98 s on 4 vCPUs (Intel Xeon).", "Together these used 53 vCPU-minutes."]}}